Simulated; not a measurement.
{"formula": "RbTl2NbO4", "space_group": "Pmn2_1", "property": "orbital make-up of the electronic states", "method": {"name": "r²SCAN+rVV10, with Löwdin's projections of the states", "program": "our DFT code", "known_error": "In our tests on 61 crystals, our DFT code and VASP agreed within 0.05 eV on a centre and 1 point on a share nine times in ten, but another choice of orbitals often changes a share by 10 to 60% of itself, and typically moves a centre by 0.1 eV, or by 0.3 for an early metal's d and 0.7 for a metal's p."}, "notes": ["Our DFT code projects the states on free atoms' orbitals, made orthogonal by Löwdin's method, and our own script averages over energy, so counts and shares are approximate.", "A shell's centre is the mean energy of the middle 80% of its filled states, over all its element's atoms, and its marks are the means around their 10% and 90% points. Its count includes its share of the bonds, so a formally empty shell has one too.", "What a shell has below the lowest energy that is counted, as in the 2s bands of N, O and F, is left out, so its count can be short.", "Energies are from the valence-band top, and states are counted down to −12 eV, or −17 for Rb 4p and Tl 6s. A shell may have gaps between its marks, so its centre is a mean and needn't be a level. Weight in a distant band can pull a mark far out, and the centre too.", "The shares of the highest filled and the lowest empty state are means over any states that are degenerate with them. Those within 0.3 eV can differ, since a flatter band nearby can outweigh that state.", "The rest of the states lies in shells that aren't named, such as most elements' outer s, or in no orbital, as between the atoms. Most metals' empty p shells aren't projected on, so their neighbours' counts and shares take in part of that weight.", "These states are calculated without spin–orbit coupling, which would split Rb 4p and Tl 6p.", "The remaining notes are on the crystal's structure and ground state.", "The gap in r²SCAN+rVV10 is typically 20 to 30% too narrow, by our tests."], "caution": "The crystal's structure or ground state is in some doubt; see the notes after the results.", "values": {"filled_shells": {"Rb 4p": {"electrons_per_atom": 5.9, "centre_eV": -9.83, "lower_mark_eV": -10.1, "upper_mark_eV": -9.7}, "Tl 6s": {"electrons_per_atom": 1.7, "centre_eV": -3.75, "lower_mark_eV": -5.7, "upper_mark_eV": -0.6}, "Tl 6p": {"electrons_per_atom": 0.7, "centre_eV": -2.79, "lower_mark_eV": -5.9, "upper_mark_eV": -0.9}, "Nb 4d": {"electrons_per_atom": 2.7, "centre_eV": -3.55, "lower_mark_eV": -5.0, "upper_mark_eV": -2.5}, "O 2p": {"electrons_per_atom": 4.9, "centre_eV": -2.52, "lower_mark_eV": -4.5, "upper_mark_eV": -1.3}}, "shares_within_0.3_eV_of_the_valence_band_top_percent": {"O 2p": 48, "Tl 6s": 42, "Tl 6p": 6, "Nb 4d": 1, "the rest": 2}, "shares_within_0.3_eV_of_the_conduction_band_bottom_percent": {"Tl 6p": 73, "O 2p": 5, "Nb 4d": 5, "Tl 6s": 1, "the rest": 16}, "shares_of_the_highest_filled_state_percent": {"O 2p": 48, "Tl 6s": 46, "Tl 6p": 4, "Nb 4d": 1, "the rest": 1}, "shares_of_the_lowest_empty_state_percent": {"Tl 6p": 73, "Nb 4d": 5, "O 2p": 2, "Tl 6s": 1, "the rest": 19}}, "structure": {"cell": {"a": 8.046, "b": 7.297, "c": 5.946}, "sites": [["Rb", "2a", 0, 0.1729, 0], ["Tl", "4b", 0.2324, 0.6531, 0.0019], ["Nb", "2a", 0, 0.91, 0.4897], ["O", "2a", 0, 0.1674, 0.4933], ["O", "2a", 0, 0.8207, 0.7833], ["O", "4b", 0.1835, 0.8381, 0.3282]], "relaxed_in": "r²SCAN+rVV10", "starting_structure": "a calculated one from the Alexandria database"}, "ground_state": {"method": "r²SCAN+rVV10", "program": "our DFT code", "energy_above_hull_meV_per_atom": 60, "magnetic_order": "none"}, "notes_on_the_results": {"notes": ["The highest energy at which Rb 4p holds most of the states is −9.68 eV, and the next band begins 3.75 eV above that.", "The remaining notes are on the crystal's structure and ground state.", "The crystal's relaxation moved far from the starting structure."]}, "run_times": {"this_property": ["Our DFT code, r²SCAN+rVV10 single point with density of states (16 atoms, 60 k-points, 560-point k-mesh for the density of states): 68 s on 16 vCPUs (Intel Xeon)."]}}